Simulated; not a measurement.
{"formula": "Ba3YTi2O9", "space_group": "P-3m1", "property": "magnetic ordering temperature, exchange couplings and magnons", "method": {"name": "r²SCAN linear response, with a classical Monte Carlo", "program": "The DFT code and UppASD 6.0.2"}, "notes": ["These values belong to the calculated collinear order, which may well not be the real one, and another order would have others.", "The spins are turned slightly, with all the electrons free to relax, and the energy is mapped on E = −Σ J e·e over pairs of unit vectors, so a positive J favours parallel spins.", "The Curie–Weiss temperature is much rougher than an ordering temperature, and can have the wrong sign where couplings compete.", "A coupling's neighbours are the number of such pairs that an atom of its first site has, on average.", "An element's sites are numbered as they come in the structure.", "The remaining notes are on the crystal's structure and ground state.", "r²SCAN can give a metal moments that are too large, or that the real one lacks, and can choose the wrong order."], "caution": "Some of these results are doubtful; see the notes after them.", "structure": {"cell": {"a": 5.834, "c": 7.204}, "sites": [["Ba", "1a", 0, 0, 0], ["Ba", "2d", "1/3", "2/3", 0.32], ["Y", "1b", 0, 0, 0.5], ["Ti", "2d", "1/3", "2/3", 0.828], ["O", "3e", 0.5, 0, 0], ["O", "6i", 0.1767, 0.8233, 0.6842]], "relaxed_in": "r²SCAN", "starting_structure": "a calculated one from the Alexandria database"}, "values": {"curie_temperature_K": 119, "mean_field_temperature_K": 189, "curie_weiss_temperature_K": 189, "model_keeps_the_order": true, "magnon_bandwidth_meV": 494, "spin_wave_stiffness_meV_Å2": 651, "exchange_stiffness_pJ_per_m": 1.2, "mean_spins_with_what_they_induce_μB": {"O1": 0.33}, "chief_couplings": [{"pair": "O1–O1", "distance_Å": 2.92, "neighbours": 4, "J_meV": 9.8}, {"pair": "O1–O1", "distance_Å": 5.05, "neighbours": 4, "J_meV": -2.5}, {"pair": "O1–O1", "distance_Å": 5.83, "neighbours": 4, "J_meV": 4.4}, {"pair": "O1–O1", "distance_Å": 5.83, "neighbours": 2, "J_meV": 0.7}, {"pair": "O1–O1", "distance_Å": 7.72, "neighbours": 8, "J_meV": -0.5}, {"pair": "O1–O1", "distance_Å": 8.75, "neighbours": 4, "J_meV": 1.0}, {"pair": "O1–O1", "distance_Å": 8.8, "neighbours": 4, "J_meV": 0.33}, {"pair": "O1–O1", "distance_Å": 8.8, "neighbours": 4, "J_meV": -0.01}]}, "ground_state": {"method": "r²SCAN", "program": "dft", "energy_above_hull_meV_per_atom": 44, "magnetic_order": "ferromagnetic", "kind_of_order_is_decided_in_this_method": false}, "notes_on_the_results": {"notes": ["No d or f shell in it has a moment of over 0.25 μB, so the model takes the atoms with the largest moments for its spins. Such moments needn't act as rigid spins, so its temperatures may be far off.", "An oxide or a halide without a gap is often a false metal, whose couplings can be far from the real crystal's.", "In this calculation it is a metal.", "All of one atom's couplings add up to: O1 +48.8 meV. The model fades them out between 12 and 24 Å, and each sum is of the faded ones, though the chief couplings are given whole.", "In the model this order is stable against every small turn, so no spiral, canting or other order lies lower.", "Moments this small change their size as they turn, which the model leaves out, so the temperatures may be wrong by a factor of two or more.", "The magnons are from linear spin-wave theory without anisotropy. Their stiffness is the geometric mean of three principal values that run from 260 to 1000 meV Å². The higher magnons would be broadened by the electrons' spin flips. The model holds these small moments at a fixed size, so its magnons may be far off.", "The response is on a k-mesh of 525 points, with a smearing of 0.1 eV.", "A metal's distant couplings converge slowly. In our test on 142 metals of up to 16 atoms, by the force theorem, a k-mesh 1.5 times as fine, with the couplings faded out by 36 Å, changed the mean-field temperature by a median 1%. It changed those stiffnesses and magnon speeds that we would give as values by a median 3%, and one in ten by over 14%, and it reversed the order's stability against small turns in 9 of the metals.", "The remaining notes are on the crystal's structure and ground state.", "The magnetic order is undecided, since the lowest states are too close to rank with confidence.", "The ground state's Fermi level lies about 0.2 eV below a gap of about 2.9 eV, with 1 hole between them for every 15 atoms. The crystal's carriers and moments are those of holes in its anions' p bands. A functional without exact exchange spreads such holes too far, and so can a hybrid on the same symmetric structure. A real crystal would probably trap them, on single anions or in bonds between two, and not be a magnetic metal."]}, "run_times": {"this_property": ["r²SCAN single point (15 atoms, 100 k-points, spin-polarised, light settings): 16 s on 4 vCPUs (AMD EPYC).", "r²SCAN single point with exchange couplings (15 atoms, 525 k-points, spin-polarised): 8.3 min on 8 vCPUs (Intel Xeon).", "UppASD, classical Heisenberg Monte Carlo temperature scan with the model's ground state and spin waves (3 spins and 1,245 couplings per cell, supercells of some thousands of spins): 8.0 min on 2 vCPUs (AMD EPYC).", "Together these used 84 vCPU-minutes."]}}